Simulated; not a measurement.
{"formula": "Ca4Rh3", "space_group": "C2/c", "property": "relaxed structure and formation energy", "method": {"name": "r²SCAN", "program": "dft", "known_error": "On alloys and other crystals with few anions or none in our tests, it missed measured formation enthalpies by 0.05 eV per atom and volumes by 1.5% on average. Its competing phases and elements may have used any of our builds. Put on one zero, their energies agreed within 0.13 meV per atom in nine of ten, but about one magnetic run in fifty ended in another state."}, "notes": ["A learned potential took the relaxation's first steps, and DFT finished it. No distortion of lower symmetry was looked for, except any that an order of spins or orbitals brings, so the crystal may be unstable against one.", "The hull is built from a list of measured and predicted phases of these elements, in the same method. Most of those were relaxed by a learned potential and then loosely by DFT, which in a few left the potential's cell as it was.", "In our tests the cohesive energies of 22 transition metals missed by 0.4 eV per atom on average, and a compound carries its elements' errors in proportion.", "The states at the Fermi level are averaged over about 0.1 eV.", "A label such as Ca1 counts that element's sites, in the structure's order.", "The formation energy is relative to fcc Ca and fcc Rh.", "Our list of phases has no other structure of this formula, so none was compared."], "values": {"formation_energy_eV_per_atom": -0.356, "energy_above_hull_meV_per_atom": 20, "cohesive_energy_eV_per_atom": 3.88, "band_gap_eV": 0.0, "states_at_fermi_level_per_eV_per_atom": 0.66, "unenhanced_sommerfeld_coefficient_mJ_per_K2_per_mol_of_atoms": 1.56, "density_g_per_cm3": 4.55, "volume_Å3_per_atom": 24.47, "magnetic_order": "none", "dimensions_of_bonding": 3, "is_polar": false, "nearest_neighbours_Å": {"Rh–Rh": 2.55, "Ca–Rh": 2.83}, "neighbours": {"Ca1": "6 Rh at 2.93 to 3.31 Å and 7 Ca at 3.49 to 3.76 Å", "Ca2": "5 Rh at 2.83 to 3.13 Å and 7 Ca at 3.53 to 3.76 Å", "Rh1": "2 Rh at 2.55 Å (170° apart) and 8 Ca at 2.94 to 3.31 Å", "Rh2": "2 Rh at 2.55 and 2.59 Å and 7 Ca at 2.83 to 3.27 Å"}, "lowest_mixture_of_other_formulas": [{"formula": "Ca5Rh2", "space_group": "C2/c", "share_of_atoms": 0.625, "formation_energy_eV_per_atom": -0.333, "structure_is_from": "Alexandria"}, {"formula": "CaRh2", "space_group": "P6_3/mmc", "share_of_atoms": 0.375, "formation_energy_eV_per_atom": -0.448, "structure_is_by_analogy": true}], "energy_above_that_mixture_meV_per_atom": 20}, "structure": {"cell": {"a": 9.163, "b": 6.955, "c": 11.012, "beta": 102.54}, "sites": [["Ca", "8f", 0.0429, 0.2416, 0.4817], ["Ca", "8f", 0.2089, 0.4225, 0.7849], ["Rh", "4e", 0, 0.9389, 0.25], ["Rh", "8f", 0.2193, 0.0929, 0.9365]], "relaxed_in": "r²SCAN", "before_relaxation": {"source": "a calculated one from the Open Quantum Materials Database", "space_group": "C2/c", "cell": {"a": 9.175, "b": 6.903, "c": 11.064, "beta": 102.32}, "sites": [["Ca", "8f", 0.0425, 0.2424, 0.4833], ["Ca", "8f", 0.2059, 0.4255, 0.7863], ["Rh", "4e", 0, 0.9458, 0.25], ["Rh", "8f", 0.2238, 0.0876, 0.9373]]}}, "notes_on_the_results": {"notes": ["The relaxed crystal is itself among the listed phases, one from OQMD.", "No lower state came from starting with parallel or opposed spins."]}, "run_times": {"relaxation_and_ground_state": ["The learned potential PET-MAD, first guess at the structure, which DFT may not use (14 atoms): 11 s on 4 vCPUs (Intel Xeon).", "r²SCAN single point, 2 runs (14 atoms): 16 s (108 k-points, light settings) and 35 s (30 k-points, spin-polarised) on 4 vCPUs (AMD EPYC).", "r²SCAN single point, 9 runs: from 11 s (14 atoms, 108 k-points, spin-polarised, light settings) to 30 s (28 atoms, 54 k-points, spin-polarised, light settings) on 16 vCPUs (AMD EPYC), summing to 2.9 min.", "r²SCAN relaxation (14 atoms, 120 k-points, 5 steps): 15 s on 16 vCPUs (AMD EPYC).", "r²SCAN single point with band energies (14 atoms, 147 k-points, bands at 193 k-points): 24 s on 16 vCPUs (AMD EPYC).", "Together these used 60 vCPU-minutes."]}}